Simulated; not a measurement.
{"material": "amorphous Si₀.₆Ho₀.₄O₁.₈ on 4H-SiC", "family": "amorphous insulators on GaN and silicon carbide", "design": {"channel": "4H-SiC", "host": "Si", "guest": "Ho", "share": 0.4, "nitrogen": 0}, "what": "one cell of amorphous Si₀.₆Ho₀.₄O₁.₈", "formula": "Ho16O72Si24", "method": "Quenched from the melt with the learned potential PET-MAD, which also gave the vibrations, and relaxed with its cell in r²SCAN (our DFT code). The gap with vibrations is from one snapshot, so its difference from the gap at rest is noisy. A gap is at Γ. It passes over one filled level for every 20 anions, and up to as many empty ones that are spread over fewer than ten atoms. The optical permittivity is from r²SCAN in VASP.", "check_against_measurements": {"summary": "Barriers for holes were compared with 18 photoemission values from three groups, mostly of simple oxides on GaN. A change of insulator within one group's values was 0.63 eV off, against 1.03 eV for predicting no change, but among the metal oxides alone it was hardly better than predicting no change. Barriers for electrons failed the same check (1.6 eV off, no better than no change), and oxynitrides, the interface's own dipole and the other properties are unchecked.", "properties": {"barrier for holes": {"bar": "missed, with an error in a change of 0.63 eV, where 0.5 was allowed and predicting no change gives 1.03", "least_change_taken_as_resolved": "0.65 eV"}}, "failed": {"barrier for electrons": "an error in a change of 1.63 eV, against a bar of 0.50 and 1.60 for predicting no change"}}, "known_limit": "Against 12 measured cases on GaN and SiC, ten of this method's conduction edges were within about 0.8 eV, as often high as low. MgO's was about 3 eV too low, and that of an oxide of Al and Ti 1.5 eV too high. So a change in the barrier for electrons between insulators was no better than predicting none. Where our DFT code holds a lanthanide's 4f shell in the core, it uses pslibrary's PAW files with an added f projector. That projector was set by agreement with VASP, so a repeat in VASP isn't wholly independent.", "caveats": ["The learned potential treated Ho as Y. DFT has Ho with its 4f shell in the core, so the edges leave out any 4f levels.", "By our own rule, a cell is partly crystallised if its cations' strongest Bragg peak is over half a perfect crystal's. Glassy ones have 0.15 to 0.4 of it, and some lie between.", "The hybrid's gaps of these glasses can miss those of real films by about 2 eV either way. Silica's is 9.9 eV against a measured 8.9 (Afanas'ev and Stesmans, 2000), and MgO's barriers on GaN are 2.3 eV for holes and 0.1 for electrons, against a measured 1.2 and 2.8 (Supardan and colleagues, 2019)."], "quench_ps": 14.1, "partly_crystallised": false, "density_g_cm3": 4.652, "optical_permittivity_zz": 2.745, "gap_ev": {"r2scan": 4.929, "hse06": 6.005, "dielectric_dependent_pbe0": 7.863, "dielectric_dependent_pbe0_with_vibrations": 7.718}, "cations": {"Ho": {"anions_around": 6.375, "median_bond_angstrom": 2.289}, "Si": {"anions_around": 4.042, "median_bond_angstrom": 1.629}}, "largest_force_left_ev_angstrom": 0.037, "structure_from_learned_potential": {"lattice_angstrom": [[11.752, 0.0, 0.0], [0.0, 11.752, 0.0], [0.0, 0.0, 11.752]], "sites_fractional": [["O", 0.8022, 0.84, 0.9006], ["O", 0.2088, 0.2426, 0.3034], ["O", 0.6878, 0.1677, 0.3522], ["Si", 0.6585, 0.7306, 0.607], ["O", 0.1343, 0.5424, 0.2111], ["Si", 0.2753, 0.0777, 0.6059], ["Si", 0.6781, 0.5311, 0.2638], ["O", 0.2781, 0.9419, 0.5601], ["Si", 0.4297, 0.042, 0.2657], ["O", 0.3744, 0.4077, 0.9176], ["O", 0.3704, 0.9778, 0.1489], ["O", 0.2127, 0.5621, 0.9919], ["O", 0.5672, 0.2524, 0.9865], ["O", 0.4457, 0.9483, 0.8138], ["O", 0.034, 0.2192, 0.1202], ["Si", 0.7279, 0.7324, 0.3848], ["Ho", 0.5452, 0.2898, 0.3629], ["Si", 0.7718, 0.156, 0.2469], ["O", 0.6032, 0.1296, 0.6588], ["Si", 0.2207, 0.6079, 0.1283], ["O", 0.7141, 0.4388, 0.1704], ["Ho", 0.6779, 0.4729, 0.5723], ["Ho", 0.1247, 0.8907, 0.6853], ["Si", 0.8928, 0.0376, 0.6215], ["O", 0.9412, 0.7169, 0.0342], ["O", 0.1872, 0.0724, 0.7127], ["O", 0.9495, 0.0164, 0.0549], ["O", 0.1822, 0.744, 0.5492], ["Ho", 0.1847, 0.9086, 0.2275], ["O", 0.0099, 0.3981, 0.401], ["O", 0.5518, 0.4923, 0.7928], ["O", 0.6516, 0.4662, 0.383], ["Ho", 0.5199, 0.1152, 0.8307], ["O", 0.4052, 0.7675, 0.513], ["O", 0.0235, 0.8782, 0.8375], ["O", 0.7734, 0.6347, 0.2893], ["Si", 0.052, 0.6972, 0.5094], ["O", 0.9918, 0.8723, 0.2216], ["Ho", 0.4105, 0.2827, 0.0867], ["O", 0.9162, 0.1408, 0.7111], ["O", 0.5568, 0.6319, 0.5722], ["Ho", 0.9747, 0.6463, 0.2087], ["O", 0.0488, 0.6462, 0.7943], ["O", 0.2896, 0.8987, 0.9645], ["O", 0.1546, 0.3865, 0.8534], ["Si", 0.8298, 0.3708, 0.1357], ["Si", 0.9857, 0.4332, 0.5286], ["Ho", 0.1565, 0.5176, 0.7116], ["Ho", 0.0849, 0.3546, 0.2329], ["O", 0.4881, 0.1593, 0.4766], ["O", 0.1688, 0.7363, 0.1204], ["O", 0.0984, 0.0384, 0.3421], ["Si", 0.5039, 0.2145, 0.6086], ["O", 0.8555, 0.4448, 0.5698], ["Si", 0.4891, 0.6768, 0.4565], ["Si", 0.6948, 0.2068, 0.0073], ["O", 0.7818, 0.8529, 0.3704], ["O", 0.3506, 0.6006, 0.1682], ["O", 0.3079, 0.0427, 0.3356], ["O", 0.7187, 0.6676, 0.0146], ["O", 0.7931, 0.8639, 0.1183], ["O", 0.0168, 0.9992, 0.5701], ["O", 0.6241, 0.857, 0.5863], ["O", 0.4609, 0.1711, 0.227], ["Si", 0.3694, 0.8444, 0.8562], ["Ho", 0.9449, 0.9355, 0.4083], ["O", 0.5645, 0.5874, 0.2094], ["O", 0.5563, 0.3376, 0.5536], ["O", 0.2575, 0.7966, 0.7866], ["O", 0.5246, 0.9731, 0.3295], ["O", 0.9324, 0.4599, 0.1457], ["Si", 0.0541, 0.116, 0.0409], ["O", 0.2161, 0.153, 0.5077], ["Ho", 0.627, 0.0187, 0.4827], ["O", 0.2335, 0.3562, 0.0746], ["Si", 0.2377, 0.4241, 0.9567], ["O", 0.8424, 0.9366, 0.7025], ["O", 0.3677, 0.1258, 0.9739], ["Si", 0.8109, 0.7672, 0.0169], ["O", 0.9781, 0.7782, 0.5919], ["O", 0.4424, 0.4039, 0.2386], ["O", 0.8464, 0.2722, 0.2338], ["O", 0.7942, 0.3062, 0.0166], ["Si", 0.8932, 0.9463, 0.1614], ["O", 0.2562, 0.8147, 0.3566], ["O", 0.855, 0.0422, 0.2562], ["Ho", 0.5951, 0.6474, 0.8814], ["O", 0.3875, 0.1344, 0.6561], ["Si", 0.4352, 0.4186, 0.7839], ["O", 0.1742, 0.045, 0.0728], ["O", 0.4229, 0.5801, 0.3842], ["O", 0.0151, 0.7215, 0.3816], ["O", 0.7546, 0.6797, 0.5137], ["O", 0.0612, 0.371, 0.6308], ["Si", 0.4417, 0.5404, 0.2508], ["Ho", 0.0798, 0.2233, 0.7498], ["Si", 0.3081, 0.0187, 0.0302], ["Ho", 0.8742, 0.0204, 0.8672], ["O", 0.0376, 0.1368, 0.9073], ["Ho", 0.8906, 0.7548, 0.7556], ["O", 0.8178, 0.0481, 0.5075], ["O", 0.4451, 0.7388, 0.8982], ["O", 0.589, 0.7307, 0.3781], ["O", 0.7034, 0.1379, 0.1282], ["O", 0.4729, 0.2894, 0.7451], ["Si", 0.2022, 0.1275, 0.3716], ["Ho", 0.1203, 0.7507, 0.9291], ["O", 0.7065, 0.6843, 0.7279], ["O", 0.7136, 0.1155, 0.9054], ["Si", 0.2839, 0.8213, 0.4866], ["O", 0.3351, 0.4773, 0.7111], ["O", 0.0522, 0.5643, 0.5479]]}, "structure_after_r2scan": {"lattice_angstrom": [[11.703, -0.067, -0.049], [-0.067, 11.352, -0.277], [-0.049, -0.277, 12.005]], "sites_fractional": [["O", 0.7979, 0.8243, 0.9008], ["O", 0.2208, 0.2576, 0.309], ["O", 0.6832, 0.1734, 0.3507], ["Si", 0.6638, 0.7372, 0.602], ["O", 0.1354, 0.5497, 0.2131], ["Si", 0.2704, 0.0889, 0.6053], ["Si", 0.677, 0.5309, 0.2584], ["O", 0.269, 0.9493, 0.5567], ["Si", 0.4279, 0.0398, 0.2624], ["O", 0.3754, 0.4038, 0.9197], ["O", 0.3637, 0.9691, 0.1488], ["O", 0.2128, 0.5634, 0.9967], ["O", 0.5685, 0.2503, 0.9838], ["O", 0.4334, 0.9474, 0.8015], ["O", 0.0343, 0.2179, 0.1279], ["Si", 0.7301, 0.7382, 0.3828], ["Ho", 0.5354, 0.2912, 0.3653], ["Si", 0.765, 0.1603, 0.2456], ["O", 0.603, 0.1286, 0.655], ["Si", 0.2207, 0.614, 0.1303], ["O", 0.7124, 0.4377, 0.1619], ["Ho", 0.6878, 0.4795, 0.5559], ["Ho", 0.1263, 0.8884, 0.6866], ["Si", 0.8861, 0.0283, 0.6291], ["O", 0.9456, 0.7164, 0.035], ["O", 0.1823, 0.0825, 0.7092], ["O", 0.9475, 0.0099, 0.0562], ["O", 0.1844, 0.7448, 0.5434], ["Ho", 0.1822, 0.9159, 0.2315], ["O", 0.016, 0.3738, 0.4046], ["O", 0.5518, 0.5038, 0.8105], ["O", 0.6522, 0.4652, 0.3743], ["Ho", 0.5214, 0.1141, 0.8225], ["O", 0.4061, 0.7807, 0.507], ["O", 0.0235, 0.8737, 0.8364], ["O", 0.7751, 0.6372, 0.287], ["Si", 0.054, 0.6907, 0.5097], ["O", 0.9888, 0.8734, 0.2266], ["Ho", 0.4145, 0.2822, 0.084], ["O", 0.91, 0.1337, 0.7239], ["O", 0.5581, 0.637, 0.5644], ["Ho", 0.9767, 0.6545, 0.2093], ["O", 0.0465, 0.6316, 0.8044], ["O", 0.2856, 0.8907, 0.9572], ["O", 0.1553, 0.3852, 0.8533], ["Si", 0.8315, 0.3704, 0.1344], ["Si", 0.9932, 0.4216, 0.5281], ["Ho", 0.1609, 0.5156, 0.7126], ["Ho", 0.0892, 0.3588, 0.2382], ["O", 0.4865, 0.1602, 0.4787], ["O", 0.1666, 0.7447, 0.1217], ["O", 0.0969, 0.0534, 0.345], ["Si", 0.5067, 0.2204, 0.6105], ["O", 0.8623, 0.4444, 0.563], ["Si", 0.4905, 0.6845, 0.4541], ["Si", 0.6936, 0.1989, 0.0073], ["O", 0.781, 0.8644, 0.371], ["O", 0.3509, 0.6077, 0.17], ["O", 0.3065, 0.0479, 0.333], ["O", 0.721, 0.6528, 0.0147], ["O", 0.7904, 0.8588, 0.1181], ["O", 0.0099, 0.9892, 0.575], ["O", 0.6269, 0.8665, 0.586], ["O", 0.4605, 0.1707, 0.2241], ["Si", 0.365, 0.8378, 0.8477], ["Ho", 0.9437, 0.9542, 0.4067], ["O", 0.5642, 0.5915, 0.2099], ["O", 0.5596, 0.3453, 0.5558], ["O", 0.2516, 0.7811, 0.7813], ["O", 0.5218, 0.9708, 0.3255], ["O", 0.9346, 0.4637, 0.1501], ["Si", 0.0526, 0.1127, 0.0431], ["O", 0.2187, 0.1672, 0.5089], ["Ho", 0.6266, 0.0215, 0.4781], ["O", 0.2359, 0.352, 0.0707], ["Si", 0.2393, 0.4214, 0.9577], ["O", 0.8388, 0.923, 0.7048], ["O", 0.3686, 0.1191, 0.979], ["Si", 0.8127, 0.7572, 0.017], ["O", 0.9869, 0.7607, 0.6077], ["O", 0.4412, 0.4034, 0.2364], ["O", 0.8431, 0.2776, 0.2342], ["O", 0.8009, 0.2957, 0.0169], ["Si", 0.8915, 0.9453, 0.1625], ["O", 0.2485, 0.8151, 0.3537], ["O", 0.8523, 0.0472, 0.2556], ["Ho", 0.6086, 0.6665, 0.8741], ["O", 0.3864, 0.1424, 0.6552], ["Si", 0.4389, 0.4239, 0.7931], ["O", 0.1715, 0.0391, 0.0734], ["O", 0.4212, 0.584, 0.3808], ["O", 0.0071, 0.7203, 0.3892], ["O", 0.7578, 0.6846, 0.5066], ["O", 0.0603, 0.3631, 0.6346], ["Si", 0.4409, 0.5446, 0.2489], ["Ho", 0.0706, 0.2258, 0.7609], ["Si", 0.3055, 0.0114, 0.0318], ["Ho", 0.8737, 0.0109, 0.8687], ["O", 0.0356, 0.1332, 0.9132], ["Ho", 0.8965, 0.7386, 0.7581], ["O", 0.815, 0.0521, 0.5171], ["O", 0.448, 0.74, 0.8924], ["O", 0.5909, 0.7375, 0.3788], ["O", 0.6977, 0.1356, 0.1276], ["O", 0.4853, 0.2943, 0.7476], ["Si", 0.2065, 0.1417, 0.3747], ["Ho", 0.1191, 0.7491, 0.9315], ["O", 0.7118, 0.6799, 0.714], ["O", 0.7088, 0.0998, 0.9065], ["Si", 0.2806, 0.8254, 0.4807], ["O", 0.3376, 0.4765, 0.7199], ["O", 0.0672, 0.5533, 0.5419]]}, "run_times": ["r²SCAN and HSE06 on the channel's crystal in our DFT code (8 atoms): 8 s on 16 vCPUs (Intel Xeon).", "melt, quench and vibrations of the glass with PET-MAD, 6 runs (112 atoms): 2,403 to 2,603 s each on 4 vCPUs (AMD EPYC).", "r²SCAN relaxation of the glass in our DFT code, 6 runs (112 atoms): 119 to 552 s each on 16 vCPUs (AMD EPYC, Intel Xeon).", "levels of the glass in our DFT code, once with HSE06 and twice with dielectric-dependent PBE0, 6 runs (112 atoms): 223 to 451 s each on 16 vCPUs (AMD EPYC, Intel Xeon).", "melt and quench of the insulator on the channel with PET-MAD, 10 runs (278 atoms): 1,169 to 2,249 s each on 16 vCPUs (AMD EPYC).", "r²SCAN relaxation of the stack in our DFT code, 10 runs (374 atoms): 228 to 746 s each on 16 vCPUs (Intel Xeon)."]}